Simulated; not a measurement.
{"formula": "V12CrSi3", "space_group": "Pmmm", "property": "relaxed structure and formation energy", "method": {"name": "r²SCAN", "program": "dft", "known_error": "On magnetic metals in our tests, it missed measured formation enthalpies by 0.08 eV per atom and volumes by 2% on average. Its competing phases and elements may have used any of our builds. Put on one zero, their energies agreed within 0.13 meV per atom in nine of ten, but about one magnetic run in fifty ended in another state."}, "notes": ["A learned potential took the relaxation's first steps, and DFT finished it. No distortion of lower symmetry was looked for, except any that an order of spins or orbitals brings, so the crystal may be unstable against one.", "The hull is built from a list of measured and predicted phases of these elements, in the same method. Most of those were relaxed by a learned potential and then loosely by DFT, which in a few left the potential's cell as it was.", "In our tests the cohesive energies of 22 transition metals missed by 0.4 eV per atom on average, and a compound carries its elements' errors in proportion.", "The states at the Fermi level are averaged over about 0.1 eV.", "A label such as V1 counts that element's sites, in the structure's order.", "The formation energy is relative to bcc V, antiferromagnetic bcc Cr and diamond Si.", "Our list of phases has no other structure of this formula, so none was compared.", "r²SCAN puts the magnetic metals Cr, Fe and Co too low in energy beside many of their compounds, so one that has been made can seem unstable, most of all where that element is among its competing phases. In our tests, the formation energies of CoSb, Co₂P, Zr₂Co, HfCo₂, FeGe, FeSi and Cr₃Si lay about 0.1 to 0.2 eV per atom above measured ones, but those of Pt's alloys with Cr or Fe (CrPt₃, FePt, FePt₃ and Fe₃Pt) lay about as far below.", "r²SCAN can give a metal moments that are too large, or that the real one lacks, and can choose the wrong order."], "structure": {"cell": {"a": 4.668, "b": 4.697, "c": 9.347}, "sites": [["V", "2i", 0.2534, 0, 0], ["V", "2j", 0.2523, 0, 0.5], ["V", "2r", 0, 0.5, 0.1216], ["V", "2r", 0, 0.5, 0.3724], ["V", "4v", 0.5, 0.2545, 0.2487], ["Cr", "1f", 0.5, 0.5, 0], ["Si", "1h", 0.5, 0.5, 0.5], ["Si", "2q", 0, 0, 0.2511]], "relaxed_in": "r²SCAN", "before_relaxation": {"source": "a calculated one from the Alexandria database", "space_group": "Pmmm", "cell": {"a": 4.7, "b": 4.714, "c": 9.391}, "sites": [["V", "2i", 0.2534, 0, 0], ["V", "2j", 0.2495, 0, 0.5], ["V", "2r", 0, 0.5, 0.1216], ["V", "2r", 0, 0.5, 0.3725], ["V", "4v", 0.5, 0.2535, 0.2477], ["Cr", "1f", 0.5, 0.5, 0], ["Si", "1h", 0.5, 0.5, 0.5], ["Si", "2q", 0, 0, 0.2509]]}}, "values": {"formation_energy_eV_per_atom": -0.377, "energy_above_hull_meV_per_atom": 15, "cohesive_energy_eV_per_atom": 4.97, "band_gap_eV": 0.0, "states_at_fermi_level_per_eV_per_atom": 0.97, "unenhanced_sommerfeld_coefficient_mJ_per_K2_per_mol_of_atoms": 2.29, "density_g_per_cm3": 6.06, "volume_Å3_per_atom": 12.81, "magnetic_order": "ferrimagnetic", "kind_of_order_is_decided_in_this_method": true, "net_moment_μB_per_formula_unit": 0.97, "dimensions_of_bonding": 3, "is_polar": false, "nearest_neighbours_Å": {"V–V": 2.27, "V–Cr": 2.6, "V–Si": 2.61}, "neighbours": {"V1 and V3": "10 V (2 at 2.27 to 2.37 and 8 at 2.86 Å), 2 Cr at 2.60 to 2.62 Å and 2 Si at 2.63 to 2.64 Å", "V2 and V4": "10 V (2 at 2.31 to 2.39 and 8 at 2.85 to 2.89 Å) and 4 Si at 2.61 to 2.62 Å", "V5": "10 V (2 at 2.31 to 2.39 and 8 at 2.85 to 2.88 Å), 1 Cr at 2.60 Å and 3 Si at 2.62 Å", "Cr": "12 V (8 at 2.60 and 4 at 2.62 Å) [icosahedron]", "Si1 and Si2": "12 V at 2.61 to 2.64 Å [icosahedron]"}, "lowest_mixture_of_other_formulas": [{"formula": "V13Si3", "space_group": "Fm-3", "share_of_atoms": 0.75, "formation_energy_eV_per_atom": -0.395, "structure_is_from": "our own calculations"}, {"formula": "V3Si", "space_group": "Pm-3n", "share_of_atoms": 0.188, "formation_energy_eV_per_atom": -0.509, "structure_is_from": "the Materials Project"}, {"formula": "Cr", "share_of_atoms": 0.062}], "energy_above_that_mixture_meV_per_atom": 15}, "notes_on_the_results": {"notes": ["The relaxed crystal is itself among the listed phases, one from Alexandria."]}, "run_times": {"relaxation_and_ground_state": ["The learned potential PET-OMat, first guess at the structure, which DFT may not use (16 atoms): 8 s on 4 vCPUs (Intel Xeon).", "r²SCAN single point, 2 runs (16 atoms): 18 s (216 k-points, light settings) and 22 s (48 k-points, spin-polarised) on 4 vCPUs (AMD EPYC).", "r²SCAN single point, 24 runs: from 13 s (16 atoms, 216 k-points, spin-polarised, light settings) to 86 s (32 atoms, 224 k-points, spin-polarised) on 16 vCPUs (AMD EPYC), summing to 9.0 min.", "r²SCAN relaxation, 3 runs (16 atoms, 180 k-points): from 13 s (5 steps) to 51 s (spin-polarised, 7 steps) on 16 vCPUs (AMD EPYC), summing to 1.9 min.", "r²SCAN single point, 2 runs (spin-polarised, light settings): 49 s (16 atoms, 180 k-points) and 9.2 min (32 atoms, 108 k-points) on 16 vCPUs (AMD EPYC).", "r²SCAN single point with band energies (16 atoms, 448 k-points, bands at 203 k-points, spin-polarised): 50 s on 16 vCPUs (AMD EPYC).", "Together these used 5.8 vCPU-hours."]}}